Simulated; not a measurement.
{"formula": "Ta2Nb5Mo", "space_group": "I4/mmm", "property": "Bader charges", "method": {"name": "r²SCAN, with Bader's analysis of the density", "program": "our DFT code", "known_error": "In our tests on over 100 crystals, our DFT code's and VASP's mean charges of an element differed by 0.01 e in the median, and by about 0.3 e at most, in perchlorates, where our DFT code's match a calculation with all the electrons."}, "notes": ["Sites are numbered by element in the order of the structure's list, and are given only where an element's atoms differ by 0.05 e or more.", "A Bader charge is not an oxidation state: in a salt it's usually smaller, and in an alloy it also counts how the atoms share the space.", "Our own script averages the atoms' charges, and gives any maximum of the density on a bond between two like atoms of a non-metal or metalloid to those atoms.", "Electrons between the atoms, as in an electride, count as an atom's unless the density has a maximum there.", "The values leave out spin–orbit coupling."], "structure": {"cell": {"a": 4.635, "c": 13.159}, "sites": [["Ta", "4e", 0, 0, 0.2493], ["Nb", "2a", 0, 0, 0], ["Nb", "8g", 0, 0.5, 0.122], ["Mo", "2b", 0, 0, 0.5]], "relaxed_in": "r²SCAN", "starting_structure": "a calculated one from the Alexandria database"}, "values": {"mean_charges_e": {"Ta": -0.1, "Nb": 0.18, "Mo": -0.71}, "charges_of_unlike_sites_e": {"Nb1": 0.11, "Nb2": 0.2}, "mean_basin_volumes_Å3": {"Ta": 18.8, "Nb": 16.8, "Mo": 19.4}}, "ground_state": {"method": "r²SCAN", "program": "our DFT code", "energy_above_hull_meV_per_atom": 28, "magnetic_order": "none"}, "run_times": {"this_property": ["Our DFT code, r²SCAN single point with Bader charges (8 atoms, 800 k-points): 28 s on 4 vCPUs (AMD EPYC)."]}}